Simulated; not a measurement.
{"material": "amorphous B₀.₇Ga₀.₃O₁.₅ on monolayer MoS₂", "family": "amorphous insulators on monolayer channels", "design": {"channel": "MoS2", "host": "B", "guest": "Ga", "share": 0.3, "nitrogen": 0}, "what": "one periodic stack of amorphous B₀.₇Ga₀.₃O₁.₅ and monolayer MoS₂, with two interfaces", "formula": "Ga17Mo12B39H8O88S24", "method": "A stack is periodic, with one perfect trigonal prismatic sheet of 12 formula units between the two faces of a film of the insulator. The film was melted and quenched alone by the learned potential PET-MAD, with every mass set to 25 u, and four hydrogens on each face, which extra anions balance (two H₂O in an oxide). Restraints kept it within 21 Å, the anions apart, and each hydrogen on an anion near its face. That potential, with D3's dispersion, laid the sheet on the film and set the stack's height. Then r²SCAN+rVV10 relaxed its atoms for up to about eight steps at Γ, and r²SCAN at one other k-point lined up the sheet and the film's middle by the potentials at their atoms. The insulator's edges are medians over 6 cells of the glass alone, which PET-MAD quenched and r²SCAN relaxed. They are from PBE0 with 1/ε∞ of exact exchange, in one snapshot of PET-MAD's zero-point and 300 K vibrations. The sheet is cut from the 2H crystal, as r²SCAN+rVV10 relaxes that. Its edges are the free sheet's in HSE06, each moved as spin–orbit coupling moves r²SCAN's. The code is our DFT code, but for the crystal, the spin–orbit shifts and the glass's ε∞, which are VASP's.", "check_against_measurements": {"summary": "This method failed its check, against 20 barriers for holes by photoemission on MoS₂ and WS₂ of one or more layers. A change of insulator was 1.31 eV off (root mean square), where 0.5 was allowed and predicting no change gives 1.28. The values were 1.0 eV off, and the worst, one each of TiO₂ and ZnO, 2.5 eV. Three changes of channel on silica were 0.95 eV off, against 0.57. Six conduction edges by internal photoemission were from 0.4 eV too low to 1.4 eV too high. These figures are from before hydrogen was tethered to the anions in the melt. The channel's gap, which the barrier for electrons subtracts, is unchecked, as are the density, the permittivity and the bonds.", "properties": {}}, "caveats": ["The barriers rest on the dipoles of the film's faces, which the potential and the assumed amount of hydrogen set, and the standard errors leave that out. The potential feels no long-range field, and nothing keeps a film unpolarised. So a stack's barriers are for the film's middle, between faces whose own can differ by 2 eV. An insulator that is grown on a sheet may meet it quite differently, and its screening of the sheet's gap isn't included.", "A stack has a gap if r²SCAN gives it over 0.3 eV at its one k-point. The others are averaged in, and the mean is unsound if they are the majority.", "By our own rule, a cell is partly crystallised if its cations' strongest Bragg peak is over half a perfect crystal's. Glassy ones have 0.15 to 0.4 of it, and some lie between.", "The hybrid's gaps of these glasses can miss those of real films by about 2 eV either way. Silica's is 9.9 eV against a measured 8.9 (Afanas'ev and Stesmans, 2000).", "The quick quench leaves defects in some films, such as molecules of water, or silicon with under four anions."], "this_stack": {"electron_barrier_ev": 2.256, "hole_barrier_ev": 3.659, "r2scan_gap_at_one_k_point_ev": 2.139}, "mean_of_all_stacks": {"electron_barrier_ev": 2.111, "hole_barrier_ev": 3.804, "percent_with_a_gap": 93.75}, "partly_crystallised": false, "strongest_bragg_peak_of_the_cations": 0.237, "closest_pair_across_without_hydrogen": {"atoms": "S–O", "angstrom": 3.04}, "hydrogens_on_no_anion": 0, "oxygens_with_two_or_more_hydrogens": 1, "quench_ps": 15.0, "structure_from_learned_potential": {"lattice_angstrom": [[11.0, 0.0, 0.0], [-5.5, 9.526, 0.0], [0.0, 0.0, 26.809]], "sites_fractional": [["Mo", 0.1683, 0.6688, 0.0626], ["S", 0.835, 0.3352, 0.005], ["S", 0.8361, 0.3373, 0.1209], ["Mo", 0.3347, 0.0028, 0.0632], ["S", 0.0017, 0.6696, 0.0046], ["S", 0.0009, 0.6702, 0.1195], ["Mo", 0.1683, 0.1694, 0.0628], ["S", 0.8353, 0.8366, 0.0045], ["S", 0.8351, 0.8359, 0.1206], ["Mo", 0.3351, 0.5024, 0.0626], ["S", 0.002, 0.1692, 0.0049], ["S", 0.0018, 0.1695, 0.1208], ["Mo", 0.5022, 0.8361, 0.0628], ["S", 0.1684, 0.5022, 0.0047], ["S", 0.1688, 0.5026, 0.1206], ["Mo", 0.5022, 0.3368, 0.0631], ["S", 0.1692, 0.0035, 0.0048], ["S", 0.1677, 0.0032, 0.1209], ["Mo", 0.6692, 0.6696, 0.0624], ["S", 0.3353, 0.3359, 0.0049], ["S", 0.3347, 0.3365, 0.1208], ["Mo", 0.8356, 0.0024, 0.0629], ["S", 0.502, 0.6696, 0.0047], ["S", 0.5023, 0.6692, 0.1205], ["Mo", 0.6695, 0.1694, 0.0634], ["S", 0.3353, 0.8366, 0.005], ["S", 0.3347, 0.8358, 0.1209], ["Mo", 0.8343, 0.5021, 0.0624], ["S", 0.503, 0.1695, 0.006], ["S", 0.502, 0.17, 0.1214], ["Mo", 0.0016, 0.8371, 0.0624], ["S", 0.6682, 0.5027, 0.0044], ["S", 0.6692, 0.5039, 0.1207], ["Mo", 0.0019, 0.3359, 0.0628], ["S", 0.6692, 0.003, 0.0051], ["S", 0.6691, 0.0023, 0.1211], ["O", 0.2752, 0.3329, 0.3202], ["O", 0.0626, 0.0746, 0.5875], ["O", 0.2625, 0.6874, 0.3796], ["B", 0.5373, 0.2934, 0.5225], ["B", 0.7298, 0.5221, 0.2889], ["O", 0.9487, 0.8012, 0.794], ["B", 0.6419, 0.8655, 0.6387], ["O", 0.8127, 0.6927, 0.476], ["O", 0.769, 0.2785, 0.3967], ["O", 0.7973, 0.8733, 0.8336], ["B", 0.1069, 0.9773, 0.2721], ["O", 0.706, 0.7887, 0.6483], ["O", 0.8607, 0.2993, 0.5043], ["B", 0.8719, 0.1779, 0.5066], ["O", 0.6543, 0.3684, 0.7069], ["B", 0.8341, 0.965, 0.4596], ["O", 0.854, 0.911, 0.5056], ["B", 0.4376, 0.2624, 0.4373], ["O", 0.5499, 0.49, 0.6465], ["O", 0.0425, 0.5822, 0.2269], ["O", 0.0142, 0.6001, 0.3116], ["B", 0.0436, 0.1293, 0.5456], ["B", 0.9631, 0.5909, 0.2648], ["Ga", 0.8458, 0.3925, 0.5667], ["B", 0.3032, 0.9341, 0.2727], ["O", 0.0793, 0.1365, 0.3604], ["Ga", 0.9073, 0.388, 0.4418], ["O", 0.813, 0.496, 0.4397], ["B", 0.5775, 0.5651, 0.3382], ["O", 0.0191, 0.4625, 0.594], ["B", 0.0933, 0.603, 0.6026], ["Ga", 0.4977, 0.606, 0.6122], ["O", 0.2189, 0.4537, 0.382], ["Ga", 0.5267, 0.656, 0.7639], ["O", 0.527, 0.6122, 0.5464], ["B", 0.1777, 0.195, 0.3239], ["O", 0.8045, 0.685, 0.701], ["O", 0.1895, 0.1106, 0.2884], ["Ga", 0.6466, 0.659, 0.4343], ["B", 0.352, 0.8114, 0.4971], ["O", 0.3173, 0.8411, 0.3043], ["O", 0.0912, 0.4129, 0.7051], ["O", 0.3052, 0.9854, 0.852], ["O", 0.5031, 0.3863, 0.5416], ["B", 0.6569, 0.5182, 0.8074], ["O", 0.4553, 0.5571, 0.3512], ["O", 0.6855, 0.8074, 0.7365], ["O", 0.2703, 0.5407, 0.2946], ["O", 0.4218, 0.0507, 0.2584], ["O", 0.1919, 0.9985, 0.4776], ["O", 0.9182, 0.9253, 0.701], ["O", 0.5045, 0.0157, 0.9006], ["B", 0.2049, 0.1296, 0.4753], ["Ga", 0.6881, 0.3986, 0.3833], ["O", 0.4947, 0.1197, 0.7676], ["B", 0.9652, 0.347, 0.6846], ["O", 0.927, 0.986, 0.421], ["O", 0.4454, 0.7218, 0.8071], ["O", 0.1188, 0.1497, 0.7088], ["Ga", 0.3184, 0.964, 0.7859], ["O", 0.3001, 0.7732, 0.5421], ["O", 0.6786, 0.5982, 0.376], ["O", 0.1155, 0.7849, 0.6949], ["B", 0.4169, 0.0592, 0.8818], ["O", 0.1341, 0.9565, 0.639], ["O", 0.3205, 0.4715, 0.6381], ["O", 0.7438, 0.2078, 0.6042], ["O", 0.5201, 0.5106, 0.4681], ["O", 0.1249, 0.1656, 0.5036], ["O", 0.4472, 0.1945, 0.8953], ["B", 0.8308, 0.7743, 0.8197], ["O", 0.2908, 0.7954, 0.7689], ["O", 0.6635, 0.2031, 0.2591], ["O", 0.9158, 0.0987, 0.7551], ["O", 0.2784, 0.9814, 0.3958], ["O", 0.6733, 0.8377, 0.4404], ["Ga", 0.3699, 0.3351, 0.6525], ["O", 0.2981, 0.8579, 0.4606], ["O", 0.52, 0.0189, 0.5716], ["O", 0.4661, 0.796, 0.4814], ["O", 0.3602, 0.2514, 0.7158], ["O", 0.3033, 0.1885, 0.6116], ["B", 0.5581, 0.8594, 0.4447], ["O", 0.1717, 0.9011, 0.2583], ["B", 0.912, 0.6494, 0.5727], ["O", 0.7369, 0.636, 0.8337], ["O", 0.3714, 0.6526, 0.7268], ["Ga", 0.5084, 0.3034, 0.7633], ["O", 0.8744, 0.4021, 0.689], ["O", 0.6256, 0.0115, 0.7918], ["B", 0.227, 0.1356, 0.7263], ["B", 0.363, 0.7288, 0.7703], ["B", 0.6185, 0.1139, 0.7678], ["O", 0.3613, 0.2663, 0.8178], ["Ga", 0.7593, 0.9623, 0.7851], ["Ga", 0.6997, 0.0983, 0.3739], ["O", 0.7308, 0.2149, 0.7414], ["O", 0.5471, 0.942, 0.4083], ["O", 0.3329, 0.9286, 0.6518], ["B", 0.9789, 0.0611, 0.7216], ["B", 0.1973, 0.8888, 0.6613], ["Ga", 0.3773, 0.8997, 0.3735], ["O", 0.3029, 0.2311, 0.4452], ["B", 0.1719, 0.0743, 0.6123], ["O", 0.9382, 0.1638, 0.5467], ["O", 0.8136, 0.0845, 0.4683], ["O", 0.5022, 0.3062, 0.3934], ["O", 0.9125, 0.2171, 0.6616], ["O", 0.6265, 0.2679, 0.5531], ["O", 0.22, 0.6573, 0.6282], ["O", 0.7029, 0.0043, 0.6472], ["B", 0.1921, 0.5507, 0.4015], ["O", 0.5489, 0.0664, 0.3326], ["Ga", 0.2417, 0.5538, 0.6768], ["B", 0.7738, 0.8007, 0.6962], ["O", 0.0882, 0.517, 0.4354], ["O", 0.7325, 0.4229, 0.3181], ["B", 0.614, 0.1483, 0.5766], ["O", 0.8403, 0.0734, 0.3554], ["B", 0.946, 0.0645, 0.3782], ["O", 0.5095, 0.2372, 0.4765], ["B", 0.7908, 0.141, 0.6373], ["B", 0.2537, 0.9485, 0.4451], ["O", 0.048, 0.6944, 0.5902], ["B", 0.5131, 0.5042, 0.5187], ["O", 0.8041, 0.5278, 0.6022], ["O", 0.8839, 0.7589, 0.5612], ["B", 0.839, 0.5814, 0.4795], ["B", 0.7515, 0.3269, 0.714], ["O", 0.559, 0.5125, 0.7704], ["O", 0.622, 0.5523, 0.2916], ["O", 0.2059, 0.0223, 0.7532], ["O", 0.5067, 0.7838, 0.6218], ["Ga", 0.7249, 0.525, 0.6627], ["Ga", 0.3781, 0.8491, 0.6019], ["Ga", 0.1954, 0.6503, 0.3134], ["Ga", 0.9915, 0.8074, 0.7295], ["B", 0.8539, 0.793, 0.5171], ["O", 0.8392, 0.5919, 0.2555], ["B", 0.308, 0.462, 0.3415], ["O", 0.8901, 0.5601, 0.5223], ["O", 0.6482, 0.3925, 0.8116], ["O", 0.9657, 0.9176, 0.2685], ["B", 0.5474, 0.1081, 0.2838], ["H", 0.2259, 0.4747, 0.2679], ["H", 0.9178, 0.8196, 0.2593], ["H", 0.7285, 0.2791, 0.2806], ["H", 0.0128, 0.5892, 0.1936], ["H", 0.5386, 0.2489, 0.9101], ["H", 0.489, 0.9294, 0.8856], ["H", 0.4005, 0.2527, 0.8498], ["H", 0.2681, 0.1854, 0.8157]]}, "structure_after_r2scan": {"lattice_angstrom": [[11.0, 0.0, 0.0], [-5.5, 9.526, 0.0], [0.0, 0.0, 26.809]], "sites_fractional": [["Mo", 0.1566, 0.6617, 0.0811], ["S", 0.8221, 0.3273, 0.0232], ["S", 0.823, 0.3288, 0.1399], ["Mo", 0.3224, 0.9948, 0.0813], ["S", 0.9892, 0.6615, 0.0229], ["S", 0.9883, 0.6628, 0.1379], ["Mo", 0.1561, 0.1619, 0.0813], ["S", 0.822, 0.8288, 0.0228], ["S", 0.8227, 0.8282, 0.1394], ["Mo", 0.3231, 0.4949, 0.0813], ["S", 0.9888, 0.1614, 0.0232], ["S", 0.9893, 0.1616, 0.1397], ["Mo", 0.4892, 0.8284, 0.0816], ["S", 0.1561, 0.4946, 0.0231], ["S", 0.1567, 0.4946, 0.1394], ["Mo", 0.4892, 0.3281, 0.0814], ["S", 0.1567, 0.996, 0.0226], ["S", 0.1558, 0.9954, 0.1393], ["Mo", 0.6561, 0.6615, 0.0813], ["S", 0.3228, 0.3282, 0.023], ["S", 0.3227, 0.3282, 0.1397], ["Mo", 0.8222, 0.9948, 0.0816], ["S", 0.4895, 0.662, 0.0232], ["S", 0.4896, 0.6614, 0.1397], ["Mo", 0.6561, 0.1615, 0.0819], ["S", 0.323, 0.8283, 0.0231], ["S", 0.3221, 0.8283, 0.1399], ["Mo", 0.8216, 0.4939, 0.0811], ["S", 0.4901, 0.1616, 0.0234], ["S", 0.4887, 0.1614, 0.1396], ["Mo", 0.9894, 0.8298, 0.0807], ["S", 0.6554, 0.4944, 0.0229], ["S", 0.6556, 0.4945, 0.1397], ["Mo", 0.9891, 0.3282, 0.0814], ["S", 0.6557, 0.995, 0.0234], ["S", 0.6559, 0.9947, 0.1401], ["O", 0.2711, 0.3315, 0.3131], ["O", 0.0693, 0.0861, 0.5846], ["O", 0.2647, 0.6827, 0.3755], ["B", 0.5382, 0.2978, 0.5202], ["B", 0.7227, 0.5144, 0.2868], ["O", 0.9593, 0.841, 0.7869], ["B", 0.6521, 0.8748, 0.6318], ["O", 0.8149, 0.6927, 0.4706], ["O", 0.7672, 0.2748, 0.3926], ["O", 0.75, 0.8314, 0.8198], ["B", 0.0883, 0.9733, 0.2667], ["O", 0.7145, 0.794, 0.6393], ["O", 0.863, 0.3, 0.4998], ["B", 0.8706, 0.1768, 0.502], ["O", 0.6684, 0.3822, 0.7046], ["B", 0.8353, 0.9664, 0.4543], ["O", 0.8549, 0.9113, 0.4998], ["B", 0.436, 0.2621, 0.435], ["O", 0.5646, 0.4976, 0.6429], ["O", 0.0592, 0.596, 0.24], ["O", 0.0043, 0.5952, 0.3215], ["B", 0.042, 0.1299, 0.5418], ["B", 0.962, 0.5955, 0.2743], ["Ga", 0.8549, 0.3996, 0.5619], ["B", 0.2888, 0.9327, 0.2737], ["O", 0.0784, 0.1349, 0.3544], ["Ga", 0.9069, 0.3861, 0.4368], ["O", 0.8129, 0.4941, 0.4352], ["B", 0.5709, 0.5586, 0.3345], ["O", 0.0285, 0.4682, 0.589], ["B", 0.1029, 0.6088, 0.5979], ["Ga", 0.5188, 0.6193, 0.6091], ["O", 0.2102, 0.4464, 0.3762], ["Ga", 0.5553, 0.6778, 0.7677], ["O", 0.5448, 0.6236, 0.5429], ["B", 0.1698, 0.1949, 0.3157], ["O", 0.8159, 0.6988, 0.6961], ["O", 0.1681, 0.1123, 0.2767], ["Ga", 0.6468, 0.6573, 0.4298], ["B", 0.3543, 0.8169, 0.4913], ["O", 0.3103, 0.8382, 0.3017], ["O", 0.1034, 0.4268, 0.6987], ["O", 0.3058, 0.9785, 0.8419], ["O", 0.5045, 0.3909, 0.5394], ["B", 0.6802, 0.5219, 0.8053], ["O", 0.4494, 0.551, 0.3481], ["O", 0.6889, 0.8193, 0.7257], ["O", 0.2685, 0.5411, 0.2908], ["O", 0.4024, 0.0542, 0.2595], ["O", 0.1842, 0.9931, 0.4713], ["O", 0.9259, 0.9396, 0.6921], ["O", 0.4831, 0.9733, 0.8943], ["B", 0.1995, 0.1257, 0.4707], ["Ga", 0.6853, 0.393, 0.3794], ["O", 0.5031, 0.1273, 0.7592], ["B", 0.9776, 0.3591, 0.6782], ["O", 0.9255, 0.9864, 0.415], ["O", 0.4507, 0.732, 0.8041], ["O", 0.1287, 0.1611, 0.7036], ["Ga", 0.329, 0.968, 0.7762], ["O", 0.3052, 0.7895, 0.5368], ["O", 0.6751, 0.5941, 0.3714], ["O", 0.12, 0.7913, 0.6895], ["B", 0.4072, 0.032, 0.8771], ["O", 0.1417, 0.9626, 0.6332], ["O", 0.3385, 0.4864, 0.6337], ["O", 0.7542, 0.2173, 0.5993], ["O", 0.5224, 0.5113, 0.4651], ["O", 0.1181, 0.1597, 0.4989], ["O", 0.439, 0.1621, 0.8969], ["B", 0.8354, 0.7747, 0.8115], ["O", 0.3037, 0.8011, 0.7574], ["O", 0.6443, 0.1904, 0.2484], ["O", 0.9276, 0.1041, 0.752], ["O", 0.2718, 0.9782, 0.3893], ["O", 0.672, 0.8357, 0.4345], ["Ga", 0.3826, 0.3478, 0.6487], ["O", 0.2986, 0.859, 0.4531], ["O", 0.5289, 0.0277, 0.5683], ["O", 0.4662, 0.7976, 0.4763], ["O", 0.3705, 0.2669, 0.7133], ["O", 0.31, 0.1979, 0.6092], ["B", 0.5577, 0.8578, 0.4391], ["O", 0.1536, 0.8933, 0.2616], ["B", 0.9209, 0.6552, 0.5676], ["O", 0.7842, 0.637, 0.8274], ["O", 0.3874, 0.6532, 0.724], ["Ga", 0.5186, 0.3125, 0.7601], ["O", 0.8843, 0.4113, 0.6832], ["O", 0.6304, 0.0158, 0.7835], ["B", 0.2372, 0.148, 0.7215], ["B", 0.3744, 0.7332, 0.7639], ["B", 0.6262, 0.1209, 0.7604], ["O", 0.3772, 0.263, 0.8173], ["Ga", 0.7641, 0.9672, 0.7764], ["Ga", 0.6969, 0.0962, 0.3679], ["O", 0.742, 0.2225, 0.7355], ["O", 0.5454, 0.9401, 0.4026], ["O", 0.3404, 0.9348, 0.6477], ["B", 0.9882, 0.072, 0.7156], ["B", 0.2042, 0.8947, 0.6561], ["Ga", 0.3681, 0.8881, 0.3718], ["O", 0.3007, 0.2292, 0.4422], ["B", 0.1786, 0.0838, 0.6088], ["O", 0.9338, 0.1603, 0.5427], ["O", 0.8131, 0.0843, 0.4634], ["O", 0.5008, 0.3039, 0.3911], ["O", 0.9246, 0.2276, 0.6564], ["O", 0.6317, 0.276, 0.5498], ["O", 0.2302, 0.6642, 0.6231], ["O", 0.7197, 0.0133, 0.6408], ["B", 0.1891, 0.5463, 0.397], ["O", 0.5497, 0.0692, 0.3268], ["Ga", 0.2595, 0.5675, 0.6728], ["B", 0.7817, 0.8104, 0.6884], ["O", 0.0874, 0.5156, 0.4317], ["O", 0.7201, 0.4087, 0.3133], ["B", 0.6221, 0.1574, 0.5727], ["O", 0.8398, 0.0752, 0.3492], ["B", 0.9451, 0.0652, 0.3722], ["O", 0.5062, 0.2376, 0.4749], ["B", 0.8038, 0.1509, 0.6316], ["B", 0.248, 0.9469, 0.4385], ["O", 0.0569, 0.6996, 0.5849], ["B", 0.5201, 0.5106, 0.5158], ["O", 0.8135, 0.5353, 0.5975], ["O", 0.8937, 0.7647, 0.5549], ["B", 0.8421, 0.5819, 0.4744], ["B", 0.7631, 0.3367, 0.7094], ["O", 0.5801, 0.528, 0.7723], ["O", 0.6131, 0.5421, 0.2879], ["O", 0.2157, 0.0297, 0.7451], ["O", 0.5158, 0.7946, 0.6166], ["Ga", 0.7405, 0.5358, 0.6592], ["Ga", 0.3855, 0.8566, 0.5971], ["Ga", 0.1878, 0.6465, 0.3088], ["Ga", 0.0046, 0.8285, 0.7236], ["B", 0.858, 0.7947, 0.5111], ["O", 0.8432, 0.5968, 0.2587], ["B", 0.3023, 0.4584, 0.3362], ["O", 0.8964, 0.5629, 0.5169], ["O", 0.6582, 0.3905, 0.8084], ["O", 0.9472, 0.9103, 0.2612], ["B", 0.536, 0.1069, 0.2792], ["H", 0.2353, 0.4831, 0.2614], ["H", 0.9023, 0.81, 0.2555], ["H", 0.7273, 0.2544, 0.2667], ["H", 0.0529, 0.6236, 0.2058], ["H", 0.5155, 0.2004, 0.9203], ["H", 0.4647, 0.8907, 0.8757], ["H", 0.417, 0.2464, 0.8482], ["H", 0.283, 0.1826, 0.816]]}, "definitions": "The barrier for holes is the channel's valence edge less the insulator's, and that for electrons is the insulator's conduction edge less the channel's. By our own rule, the glass's valence edge passes over one filled level for every 20 anions, which in oxides usually puts it 0.2 to 0.7 eV under the highest, and with nitrogen can put it further. Its conduction edge passes over up to as many empty levels that are spread over fewer than ten atoms.", "run_times": ["r²SCAN and HSE06 on the channel in our DFT code, 2 runs (3 to 12 atoms): 8 to 30 s each on 16 vCPUs (AMD EPYC, Intel Xeon).", "melt, quench and vibrations of the glass with PET-MAD, 6 runs (125 atoms): 2,180 to 3,093 s each on 4 vCPUs (AMD EPYC).", "r²SCAN relaxation of the glass in our DFT code, 6 runs (125 atoms): 155 to 1,099 s each on 16 vCPUs (AMD EPYC, Intel Xeon).", "levels of the glass in our DFT code, once with HSE06 and twice with dielectric-dependent PBE0, 6 runs (125 atoms): 284 to 524 s each on 16 vCPUs (AMD EPYC).", "melt and quench of the film with PET-MAD, 16 runs (152 atoms): 1,976 to 7,142 s each on 4 vCPUs (AMD EPYC).", "relaxation of the sheet on the film with PET-MAD and D3, 16 runs (188 atoms): 478 to 788 s each on 4 vCPUs (AMD EPYC, Intel Xeon).", "r²SCAN+rVV10 relaxation of the stack in our DFT code, 16 runs (188 atoms): 61 to 130 s each on 16 vCPUs (AMD EPYC)."]}